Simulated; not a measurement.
{"formula": "Zr6CuZn", "space_group": "Pm-3", "property": "Bader charges", "method": {"name": "r²SCAN, with Bader's analysis of the density", "program": "our DFT code", "known_error": "In our tests on over 100 crystals, our DFT code's and VASP's mean charges of an element differed by 0.01 e in the median, and by about 0.3 e at most, in perchlorates, where our DFT code's match a calculation with all the electrons."}, "notes": ["A Bader charge is not an oxidation state: in a salt it's usually smaller, and in an alloy it also counts how the atoms share the space.", "Our own script averages the atoms' charges, and gives any maximum of the density on a bond between two like atoms of a non-metal or metalloid to those atoms.", "Electrons between the atoms, as in an electride, count as an atom's unless the density has a maximum there."], "caution": "The crystal's structure or ground state is in some doubt; see the notes after the results.", "structure": {"cell": {"a": 5.459}, "sites": [["Zr", "6f", 0.2481, 0, 0.5], ["Cu", "1a", 0, 0, 0], ["Zn", "1b", 0.5, 0.5, 0.5]], "relaxed_in": "r²SCAN", "starting_structure": "a calculated one from the Alexandria database"}, "values": {"mean_charges_e": {"Zr": 0.52, "Cu": -1.63, "Zn": -1.49}, "mean_basin_volumes_Å3": {"Zr": 19.4, "Cu": 23.0, "Zn": 23.2}}, "ground_state": {"method": "r²SCAN", "program": "our DFT code", "energy_above_hull_meV_per_atom": 77, "magnetic_order": "ferromagnetic", "kind_of_order_is_decided_in_this_method": false}, "notes_on_the_results": {"notes": ["The remaining notes are on the crystal's structure and ground state.", "DFT often gives a metal weak moments that the real one lacks, so this one's may not be real."]}, "run_times": {"this_property": ["Our DFT code, r²SCAN single point with Bader charges (8 atoms, 9×9×9 k-mesh, spin-polarised): 59 s on 4 vCPUs (AMD EPYC)."]}}